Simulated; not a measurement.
{"formula": "PdSn5As4", "space_group": "I4/mmm", "property": "optical response and colour of a metal", "method": {"name": "r²SCAN", "program": "dft", "known_error": "In our tests on 21 metals, its reflectance near 633 nm missed the measured one by 4 percentage points in the median, but by 19 to 28 in copper, TiN and AuAl₂, and in an earlier test by 38 in VN."}, "notes": ["The spectrum is that of independent particles, without local fields or spin–orbit coupling. The free electrons' damping isn't calculated, but taken as 0.1 eV. The transitions between bands are smeared by 0.1 eV, and their lifetimes, which would smooth peaks and dips, are left out.", "A reflectance is a flat surface's at normal incidence, and the colour is that of its mirror reflection in daylight. They and ε are means over polarisations. The film is free-standing and has that mean ε, and the sunlight is AM1.5G. The sphere is far smaller than the wavelength, and a value for a range is a mean over photon energy. The dip is the lowest clear local minimum from 390 to 750 nm, and its place is only rough.", "The lowest plasmon is taken as the first energy at which ε₁ rises through zero with an ε₂ under 2, or under 5 if that zero is sharp. The strongest peak of energy loss can lie far higher. Over 8 eV ε₁ often grazes zero, so the plasmon can be many eV wide, and another zero could have counted. Its energy hasn't been tested against measurement."], "structure": {"cell": {"a": 4.009, "c": 28.626}, "sites": [["Pd", "2a", 0, 0, 0], ["Sn", "2b", 0, 0, 0.5], ["Sn", "4e", 0, 0, 0.0953], ["Sn", "4e", 0, 0, 0.2991], ["As", "4e", 0, 0, 0.1985], ["As", "4e", 0, 0, 0.3966]], "relaxed_in": "r²SCAN", "starting_structure": "a calculated one from the Alexandria database"}, "values": {"unscreened_plasma_energy_of_free_electrons_eV": 6.48, "least_unscreened_plasma_energy_over_polarisations_eV": 4.99, "polarisation_of_plasmon_and_onset": "across c", "lowest_plasmon_eV": 15.6, "interband_onset_eV": null, "reflectance_percent": {"450 nm": 76, "550 nm": 73, "633 nm": 72, "650 nm": 73}, "permittivity_at_633_nm": {"ε1": -18, "ε2": 32}, "dip_in_reflectance": {"wavelength_nm": 610, "reflectance_percent": 71}, "interband_ε2": {"0.5 eV": 83, "0.75 eV": 66, "1 eV": 65, "1.25 eV": 56, "1.5 eV": 40, "2 eV": 31, "3 eV": 13, "5 eV": 3.0}, "plasmonic_quality_−ε1/ε2_at_633_nm": 0.56, "colour_CIELAB": {"L*": 88, "a*": -1, "b*": -2, "C*": 2}, "sunlight_absorbed_by_an_opaque_piece_percent": 24, "daylight_through_a_10_nm_film_percent": 11, "width_of_hyperbolic_range_eV": 0.0, "absorption_of_a_small_sphere_in_water_um2_per_um3": {"400 to 700 nm": 8.0, "700 to 1350 nm": 2.6}, "mean_interband_ε2_from_800_to_2500_nm": 61}, "ground_state": {"method": "r²SCAN", "program": "dft", "energy_above_hull_meV_per_atom": 90, "magnetic_order": "none"}, "notes_on_the_results": {"notes": ["The free electrons' plasma energy is 6.48 eV (7.1 across c and 5.0 along c). The plasmon is given for light polarised across c, where the crystal conducts best. With the transitions between bands, the lowest plasmon lies at 15.60 eV, where that polarisation's ε₁ rises through zero and ε₂, with the free electrons' part, is 0.36.", "Up to 8 eV, the mean ε₂ of the transitions between bands has a local peak of 4.0 at 6.7 eV. For light polarised across c, the ε₂ of the transitions between bands is already over 1 at 0.3 eV, the lowest energy that is looked at, so no onset is given. A clear window, in which it stays under 1 just above the plasmon, is looked for only where the plasmon lies under 5 eV.", "At 633 nm, depending on the polarisation, it reflects 70% across c and 75% along c, a contrast of 5 points.", "The absorption of a small sphere of it in water has no strong, clear peak between 0.5 and 5 eV, but rises to 149 μm² per μm³ by 5 eV. The sphere's plasmon needs ε₁ near −3.5 and a small ε₂."]}, "run_times": {"this_property": ["r²SCAN single point with independent-particle optics (10 atoms, 256 k-points, 128-point k-mesh for the optics, 147 bands, k·p interpolation between the k-points): 2.5 min on 4 vCPUs (Intel Xeon)."]}}